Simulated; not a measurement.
{"formula": "Cs8Ga5H15", "space_group": "Fd-3", "property": "phonon spectrum", "method": {"name": "harmonic phonons by finite displacements in r²SCAN", "program": "Our DFT code for the forces and phonopy 4.13 for the interpolation, with our own scripts for the force constants and sums", "known_error": "In our tests of r²SCAN, 11 of 136 crystals with a measured structure had an imaginary mode, and in 7 crystals whose lowest mode was at 20i to 73i cm⁻¹, VASP's lay within 9 cm⁻¹ of it."}, "notes": ["The LO–TO splitting is from Born charges and ε∞ found by perturbation theory in our DFT code with r²SCAN.", "A negative frequency is an imaginary one.", "The remaining notes are on the crystal's structure and ground state.", "The gap in r²SCAN is typically 20 to 30% too narrow, by our tests."], "caution": "Some of these results are doubtful; see the notes after them.", "values": {"has_imaginary_modes": null, "highest_frequency_cm-1": 1677, "optical_frequencies_at_gamma_cm-1": [-30, -30, -30, 28, 28, 32, 32, 32, 32, 32, 32, 38, 38, 38, 38, 38, 38, 40, 40, 40, 40, 40, 40, 47, 47, 47, 49, 49, 50, 50, 50, 51, 51, 51, 51, 51, 56, 59, 59, 59, 59, 59, 59, 59, 66, 66, 66, 66, 66, 66, 73, 76, 76, 76, 77, 78, 78, 78, 91, 91, 91, 97, 97, 100, 100, 101, 101, 101, 106, 106, 106, 107, 116, 116, 116, 161, 163, 227, 227, 227, 227, 227, 227, 402, 402, 402, 406, 406, 406, 412, 412, 412, 430, 430, 430, 436, 436, 447, 447, 447, 448, 448, 475, 475, 475, 515, 515, 515, 557, 557, 591, 622, 622, 622, 649, 649, 649, 717, 717, 717, 729, 729, 729, 770, 770, 770, 774, 774, 774, 781, 781, 781, 781, 781, 784, 788, 789, 789, 791, 791, 791, 1596, 1596, 1596, 1599, 1599, 1599, 1601, 1601, 1601, 1610, 1610, 1621, 1621, 1621, 1627, 1627, 1628, 1628, 1628, 1629, 1629, 1629, 1667, 1677], "dispersion_cm-1": {"(ζ, 0, 0)": {"ζ = 0": [-30, -30, -29, 0, 0, 0, 28, 28, 32, 32, 32, 32, 32, 32, 38, 38, 38, 38, 38, 38, 40, 40, 40, 40, 40, 42, 47, 47, 48, 49, 49, 50, 50, 50, "…", 1628, 1628, 1628, 1629, 1629, 1654, 1667, 1677], "ζ = 5/12*": [-31, -29, -29, 7, 12, 20, 25, 27, 27, 28, 31, 31, 32, 35, 36, 36, "…", 1636, 1639, 1654, 1665, 1674], "ζ = 1/2*": [-31, -28, -28, 9, 13, 24, 24, 26, 26, 28, 31, 31, 32, 35, 36, 36, "…", 1637, 1642, 1653, 1664, 1672], "ζ = 1": [-22, -22, 17, 17, 20, 20, 25, 25, 27, 27, 29, 29, 30, 30, 34, 34, 36, 36, 40, 40, 43, 43, 43, 43, 44, 44, 45, 45, 47, 47, "…", 1619, 1619, 1626, 1626, 1634, 1634, 1643, 1643, 1672, 1672]}, "(ζ, ζ, 0)": {"ζ = 0": [-30, -30, -29, 0, 0, 0, 28, 28, 32, 32, 32, 32, 32, 32, 38, 38, 38, 38, 38, 38, 40, 40, 40, 40, 40, 42, 47, 47, 48, 49, 49, 50, 50, 50, "…", 1628, 1628, 1628, 1629, 1629, 1654, 1667, 1677], "ζ = 1/2*": [-37, -25, -17, 14, 15, 18, 20, 26, 28, 28, 30, 31, 33, 34, 35, "…", 1638, 1644, 1658, 1662, 1669], "ζ = 1": [-22, -22, 17, 17, 20, 20, 25, 25, 27, 27, 29, 29, 30, 30, 34, 34, 36, 36, 40, 40, 43, 43, 43, 43, 44, 44, 45, 45, 47, 47, "…", 1619, 1619, 1626, 1626, 1634, 1634, 1643, 1643, 1672, 1672]}, "(ζ, ζ, ζ)": {"ζ = 0": [-30, -30, -29, 0, 0, 0, 28, 28, 32, 32, 32, 32, 32, 32, 38, 38, 38, 38, 38, 38, 40, 40, 40, 40, 40, 42, 47, 47, 48, 49, 49, 50, 50, 50, "…", 1628, 1628, 1628, 1629, 1629, 1654, 1667, 1677], "ζ = 1/4*": [-36, -25, -25, 9, 9, 21, 25, 25, 29, 29, 30, 32, 32, 34, 36, 36, 37, 39, 41, 41, 41, 41, 42, "…", 1630, 1635, 1635, 1657, 1665, 1674], "ζ = 1/2": [-16, 5, 5, 14, 16, 16, 22, 22, 23, 23, 24, 32, 32, 33, 37, 37, 38, 39, 39, 39, 39, 42, 43, 43, "…", 1629, 1629, 1632, 1632, 1654, 1669, 1674]}}, "density_of_states": {"bin_width_cm-1": 100, "percent_of_modes": [38, 7, 4, 1, 12, 4, 4, 14, 0, 0, 0, 0, 0, 0, 0, 3, 11], "percent_imaginary": 1.9}, "mean_frequency_cm-1": null, "zero_point_energy_meV_per_atom": null, "vibrational_entropy_J_per_K_mol_atoms": null, "isochoric_heat_capacity_J_per_K_mol_atoms": null}, "structure": {"origin_choice": 2, "cell": {"a": 17.268}, "sites": [["Cs", "16c", 0, 0, 0], ["Cs", "48f", 0.4496, 0.125, 0.125], ["Ga", "8a", 0.125, 0.125, 0.125], ["Ga", "32e", 0.2082, 0.2082, 0.2082], ["H", "8b", 0.625, 0.625, 0.625], ["H", "16d", 0.5, 0.5, 0.5], ["H", "96g", 0.0451, 0.0572, 0.3015]], "relaxed_in": "r²SCAN", "starting_structure": "a measured one, of the deuterated compound, from the Crystallography Open Database"}, "ground_state": {"method": "r²SCAN", "program": "our DFT code", "energy_above_hull_meV_per_atom": 0, "magnetic_order": "none"}, "notes_on_the_results": {"notes": ["The force constants are from frozen waves at Γ alone, on a superlattice that is at least 12 Å across. One more wave was calculated, where the interpolation was imaginary. One further wave was calculated apart, and the interpolation doesn't use it.", "It isn't settled whether any mode is imaginary. The lowest calculated mode is 30i cm⁻¹ at Γ. That mode's stiffness is within the calculation's noise of zero. It has 60% of its kinetic energy on Cs and 33% on H. H moves furthest.", "The optical frequencies at Γ are without the shift of the longitudinal modes, which takes none above the highest.", "No wave that doubles the cell was calculated.", "The sums over the modes don't count as values, since they need every mode to be real, which is in doubt. With every imaginary mode, which is 1.9% of all, taken as a real one of the same size, the sums over the zone give a mean frequency of 478 cm⁻¹, a zero-point energy of 89.0 meV per atom, and at 298 K an entropy of 30.8 and a heat capacity of 17.2 J/(K·mol of atoms). The lowest gap in the spectrum runs from 117 to 156 cm⁻¹.", "The dispersion's lines are in the reciprocal axes of the conventional cell, and run from Γ up to the wave that doubles the primitive cell. A point with * is interpolated, which is least sure for the lowest branches, and can make a real mode imaginary. At ζ = 0 the longitudinal modes have their shift for that direction. A mode with * that lies below the lowest calculated one may be the interpolation's own error. Here the interpolation may well make the lowest modes too soft. Only the lowest and the highest modes are listed, and … stands for the rest."]}, "run_times": {"this_property": ["Our DFT code, r²SCAN single point, 70 runs: from 11 s (56 atoms, 16 k-points) to 1.7 min (112 atoms, 16 k-points) on 16 vCPUs (AMD EPYC), summing to 65 min.", "Our DFT code, r²SCAN DFPT permittivity and Born charges with their ground state (56 atoms, 2×2×2 k-mesh, further k-points of its own for the field's response): 28 s on 16 vCPUs (AMD EPYC).", "phonopy, phonon spectrum and thermal properties from given force constants (56 atoms): 24 s on 4 vCPUs (Intel Xeon).", "phonopy, phonon density of states from given force constants (56 atoms): 3 s on 4 vCPUs (Intel Xeon).", "phonopy, phonon dispersion from given force constants (56 atoms): 3 s on 4 vCPUs (Intel Xeon).", "Together these used 17 vCPU-hours."]}}